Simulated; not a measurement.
{"formula": "Zr3V4Fe2", "space_group": "P-1", "property": "Bader charges", "method": {"name": "r²SCAN, with Bader's analysis of the density", "program": "our DFT code", "known_error": "In our tests on over 100 crystals, our DFT code's and VASP's mean charges of an element differed by 0.01 e in the median, and by about 0.3 e at most, in perchlorates, where our DFT code's match a calculation with all the electrons."}, "notes": ["Sites are numbered by element in the order of the structure's list, and are given only where an element's atoms differ by 0.05 e or more.", "A Bader charge is not an oxidation state: in a salt it's usually smaller, and in an alloy it also counts how the atoms share the space.", "Our own script averages the atoms' charges, and gives any maximum of the density on a bond between two like atoms of a non-metal or metalloid to those atoms.", "Electrons between the atoms, as in an electride, count as an atom's unless the density has a maximum there.", "The remaining notes are on the crystal's structure and ground state.", "r²SCAN puts the magnetic metals Cr, Fe and Co too low in energy beside many of their compounds, so one that has been made can seem unstable, most of all where that element is among its competing phases.", "r²SCAN can give a metal moments that are too large, or that the real one lacks, and can choose the wrong order."], "values": {"mean_charges_e": {"Zr": 1.14, "V": -0.15, "Fe": -1.41}, "charges_of_unlike_sites_e": {"V1": -0.01, "V2": -0.2, "V3": -0.21, "V4": -0.19, "V5": -0.09, "Fe1": -1.2, "Fe2": -1.2, "Fe3": -1.62}, "mean_basin_volumes_Å3": {"Zr": 15.5, "V": 15.2, "Fe": 18.4}}, "structure": {"cell": {"a": 5.081, "b": 5.1, "c": 12.701, "alpha": 89.01, "beta": 88.48, "gamma": 61.15}, "sites": [["Zr", "2i", 0.0029, 0.4949, 0.1232], ["Zr", "2i", 0.3324, 0.8336, 0.5424], ["Zr", "2i", 0.3336, 0.8388, 0.7929], ["V", "1a", 0, 0, 0], ["V", "1g", 0, 0.5, 0.5], ["V", "2i", 0.1685, 0.1633, 0.3324], ["V", "2i", 0.3316, 0.3372, 0.6675], ["V", "2i", 0.3357, 0.8265, 0.1657], ["Fe", "1d", 0.5, 0, 0], ["Fe", "1e", 0.5, 0.5, 0], ["Fe", "2i", 0.1674, 0.6637, 0.3323]], "relaxed_in": "r²SCAN", "starting_structure": "a calculated one from the Materials Project"}, "ground_state": {"method": "r²SCAN", "program": "our DFT code", "energy_above_hull_meV_per_atom": 1, "magnetic_order": "ferrimagnetic"}, "run_times": {"this_property": ["Our DFT code, r²SCAN single point with Bader charges (18 atoms, 320 k-points, spin-polarised): 3.9 min on 16 vCPUs (AMD EPYC)."]}}